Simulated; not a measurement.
{"formula": "CuPN2", "space_group": "I-42d", "property": "point defect", "of": {"defect": "Mn on Cu's site"}, "method": {"name": "DD-RSH-CAM supercell at one k-point, with the atoms held where r²SCAN left them after a search in PBEsol, and corrected for its size", "program": "VASP 6.6.1, with our DFT code for the band gap and the permittivities, and pydefect 0.10.1 for the correction", "known_error": "Only four levels of V to Ni in semiconductors were checked, which were 0.5 eV from measured ones on average and up to 1.2."}, "notes": ["Charges from +4 to −4 were calculated, in a supercell of 96 atoms whose images lie 9.9 Å apart. There, at one mean-value k-point, away from Γ, VASP relaxed 41 defect structures with PBEsol, and then, with r²SCAN, the best at each charge that the defect held. A relaxation stops, often at its first step in the second functional, once it is predicted to gain under 4 meV more in the first or 8 meV in the second, and that gain is counted. One that runs out of steps may have up to 50 meV left. The size correction (after Kumagai and Oba) uses a static permittivity of 10.3 to 10.4 by axis.", "Where Mn has a partly filled d or f shell, its levels are less sure, since its structures and spins are r²SCAN's, and a hybrid too can misplace such a shell.", "Only the nearest neighbours are listed, so longer bonds may be left out.", "The remaining notes are on the crystal's structure and ground state.", "The gap in r²SCAN is typically 20 to 30% too narrow, by our tests."], "caution": "Some of these results are doubtful; see the notes after them.", "values": {"host_band_gap_eV": 4.13, "stable_charges": [1, 0], "further_charges_may_be_stable": true, "transition_levels": [{"charges": "+1/0", "above_valence_band_eV": null, "below_conduction_band_eV": null}]}, "structure": {"cell": {"a": 4.461, "c": 7.692}, "sites": [["Cu", "4a", 0, 0, 0], ["P", "4b", 0, 0, 0.5], ["N", "8d", 0.3341, 0.25, 0.125]], "relaxed_in": "r²SCAN", "starting_structure": "a calculated one from the Materials Project"}, "ground_state": {"method": "r²SCAN", "program": "our DFT code", "energy_above_hull_meV_per_atom": 16, "magnetic_order": "none"}, "notes_on_the_results": {"notes": ["VASP then ran DD-RSH-CAM on six of the defect's structures and on the perfect cell, with the atoms held. Those are the states that were stable in r²SCAN or might become so, and the hybrid hasn't tested any other charge. The valence-band top is the perfect cell's highest level, moved by r²SCAN's step from its k-point to the true top, and the gap of 4.1 eV is DD-RSH-CAM's by our DFT code. DD-RSH-CAM's share of exact exchange falls from 100% at short range to 16% at long range, which is the inverse of the crystal's electronic permittivity, and is half way between at 0.3 Å. In our tests DD-RSH-CAM gives Cu₂O its measured gap, but makes those of CuCl, CuBr and CuI 0.5 to 0.8 eV too wide.", "As the Fermi level rises through the gap, the defect's charge goes from +1 to 0. (+1/0) isn't settled: at a charge of 0, a further electron may well be held like the one before it, but this method can't show by how much. It isn't known whether the defect can turn negative.", "Counting from the valence-band top, the study from r²SCAN's energies, in HSE06's gap of 3.3 eV, has (+1/0) at 2.97 eV. That puts (+1/0) 0.31 eV below HSE06's conduction-band bottom.", "At a charge of +1, with five unpaired electrons and 96% of the atoms' spin on one Mn, it has 4 N at 2.11 Å, where Cu had 4 N at 2.09 Å.", "At a charge of 0, DD-RSH-CAM leaves a force of 0.7 eV/Å, net of any in the perfect cell, on an atom of a localised state that misses being stable by 0.05 eV, so that state might gain up to some tenths of an eV by relaxing.", "These further numbers aren't settled. By DD-RSH-CAM's own states, at +1, 0, −1, −2, −3 and −4, (+1/0) lies 0.00 eV inside the conduction band."]}, "run_times": {"this_property": ["Our DFT code, r²SCAN DFPT permittivity and Born charges with their ground state (8 atoms, 200 k-points, further k-points of its own for the field's response): 12 s on 4 vCPUs (AMD EPYC).", "Our DFT code, RPA@r²SCAN dielectric matrix at one q-point with its ground state (8 atoms, 9 k-points, 687 empty bands, 150 eV screening cutoff): 8 s on 4 vCPUs (AMD EPYC).", "Our DFT code, DD-RSH-CAM single point (8 atoms, 5×5×5 k-mesh): 18 s on 16 vCPUs (AMD EPYC).", "Our DFT code, DD-RSH-CAM's screened stand-in single point with band energies (8 atoms, 5×5×5 k-mesh, bands at 2 k-points): 20 s on 16 vCPUs (AMD EPYC).", "Our DFT code, r²SCAN single point (8 atoms, 5×5×5 k-mesh): 5 s on 4 vCPUs (AMD EPYC).", "Our DFT code, HSE06 single point with band energies (8 atoms, 5×5×5 k-mesh, bands at 2 k-points): 12 s on 16 vCPUs (AMD EPYC).", "Our DFT code, r²SCAN single point with band energies (8 atoms, 245 k-points, bands at 4 k-points): 7 s on 4 vCPUs (AMD EPYC).", "Our DFT code, r²SCAN DFPT Γ-point phonons, permittivity and Born charges with their ground state (8 atoms, 200 k-points, further k-points of its own for the field's response): 14 s on 16 vCPUs (AMD EPYC).", "pydefect, finite-size charge corrections, 50 runs: 2 to 4 s each on 4 vCPUs, summing to 2.2 min.", "Its runs, timed or not, include those on the perfect crystal, and the semilocal search for the defect's structures."]}}